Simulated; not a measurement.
{"formula": "GaNb4S8", "space_group": "F-43m", "property": "relaxed structure and ground state", "method": {"name": "vdW-DF-cx", "program": "VASP 6.6.1", "in_general": "The crystal is relaxed with density functional theory in VASP, a plane-wave PAW code, using vdW-DF-cx, a nonlocal van der Waals functional, with spin. DFT starts from a learned potential's guess (PET-MAD or PET-OMat) where that lies near the starting structure, and from the starting structure too where the guess goes far. A few collinear magnetic orders are tried wherever a moment survives, and the relaxation keeps the starting symmetry unless such an order lowers it. All this is at 0 K, for perfectly ordered crystals, without zero-point energy, spin–orbit coupling or a Hubbard U. VASP gives the energies, forces and stresses, and our own optimiser moves the atoms and the cell, with the stress corrected for the finite cutoff."}, "structure": {"cell": {"a": 9.943}, "sites": [["Ga", "4a", 0, 0, 0], ["Nb", "16e", 0.3946, 0.3946, 0.3946], ["S", "16e", 0.1335, 0.1335, 0.1335], ["S", "16e", 0.6337, 0.6337, 0.6337]], "relaxed_in": "vdW-DF-cx", "starting_structure": "a measured one from the Crystallography Open Database", "before_relaxation": {"space_group": "F-43m", "cell": {"a": 9.985}, "sites": [["Ga", "4a", 0, 0, 0], ["Nb", "16e", 0.3946, 0.3946, 0.3946], ["S", "16e", 0.1329, 0.1329, 0.1329], ["S", "16e", 0.6328, 0.6328, 0.6328]]}}, "values": {"volume_Å3_per_atom": 18.91, "density_g_per_cm3": 4.71, "formation_energy_eV_per_atom": -1.108, "band_gap_eV": 0.0, "magnetic_order": "none"}, "measured": ["Measured at 293 K: a = 9.985 Å (Pocha et al., Journal of the American Chemical Society, 2005; COD 4100183). The relaxed volume is 1.3% smaller. In the measured cell, the relaxed fractional coordinates put every atom within 0.02 Å of its measured place."], "notes_on_the_results": {"notes": ["Relaxed GaNb₄S₈: space group F-43m, 13 atoms in the primitive cell, 18.91 Å³ per atom, 4.71 g/cm³", "Neighbours: Ga has 4 S at 2.30 Å [GaS₄ tetrahedron]. Nb has 6 S (3 at 2.41 and 3 at 2.63 Å) and 3 Nb at 2.97 Å [NbS₆ octahedron, angles 77 to 102°]. S1 has 1 Ga at 2.30 Å and 3 Nb at 2.63 Å. S2 has 3 Nb at 2.41 Å.", "Formation energy: −1.108 eV per atom, from α-Ga (space group Cmce), bcc Nb (space group Im-3m) and orthorhombic S₈ (space group Fddd).", "Magnetism: no moments. No lower state came from starting with parallel spins.", "Band gap (vdW-DF-cx): none, so it is a metal. The density of states at the Fermi level, averaged over about 0.1 eV, is 0.47 per eV per atom."]}, "run_times": {"this_calculation": ["VASP, vdW-DF-cx single point, 4 runs (13 atoms): from 53 s (5×5×5 k-mesh, light settings) to 3.1 min (5×5×5 k-mesh, spin-polarised, light settings) on 16 vCPUs, summing to 6.9 min.", "The learned potential PET-OMat, finite-difference Hessian to precondition DFT's relaxation (13 atoms): 9 s on 4 vCPUs (Intel Xeon).", "VASP, vdW-DF-cx relaxation (13 atoms, 5×5×5 k-mesh, 4 steps): 3.8 min on 16 vCPUs (AMD EPYC).", "VASP, vdW-DF-cx single point with band energies (13 atoms, 6×6×6 k-mesh, bands at 32 k-points): 91 s on 16 vCPUs (AMD EPYC).", "Together these used 3.3 vCPU-hours."]}}